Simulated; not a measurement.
{"material": "AlN with Be on 12.5% of the cation sites and Zr on 12.5% of the cation sites, stress-free", "series": ["AlN with 6 X on cation sites and 6 Zr on cation sites, in a cell of 48 formula units, stress-free: the element X changes", "AlN with 6 Be on cation sites and 6 X on cation sites, in a cell of 48 formula units, stress-free: the element X changes", "AlN with n Be on cation sites and n Zr on cation sites, in a cell of 48 formula units, stress-free: the number n changes"], "method": "Plane-wave PAW DFT in our DFT code, with static nuclei, in a neutral periodic cell of 48 formula units, Al36Be6Zr6N48. Structures were searched with the learned potential PET-MAD, which also proposed the steps, and relaxed on r²SCAN+rVV10's forces at the k-point (¼, ¼, ¼). Values in r²SCAN, PBEsol and LDA are each relaxed again in that functional, on its own lattice, and HSE06's are single points on the r²SCAN+rVV10 structures. Energies, gaps and charges are taken on four k-points that include Γ, after a search for lower electronic states, which also tries spin in the main method, and in the others if the gap is narrow. A gap is between the last filled and the first empty level there, a defect's included. The smooth cutoff is centred at 570 eV, or 510 eV in HSE06. The cell's size and c/a are free, and it keeps its hexagonal or cubic shape. The cations are in one fixed quasi-random arrangement. Coordinations are Hoppe's effective ones, with their weighted bond lengths. The layered structure is the wurtzite's own cell, relaxed with each column's mean buckling held at zero, so it needn't be a minimum. Rock salt and zinc blende have a quasi-random arrangement of their own. Two cells' levels are lined up by the mean electrostatic potential at their N atoms. There is no vibrational, surface or interface energy.", "known_errors": ["The checks against measurements give mean differences, for r²SCAN+rVV10 unless another method is named. Our marks were set beforehand. A value's is in brackets, and changes between compositions or stresses have to be within 50% of their size, with 80% going the right way.", "The lattice constant a, against AlScN and GaScN films: 0.8% off on 13 values (mark 1%); the changes are 31% off; 9 of 9 go the right way. This met our marks.", "The ratio c/a, against AlScN, AlBN, GaScN and ZnMgO films: 0.9% off on 20 values (mark 1.5%); the changes are 33% off; 12 of 12 go the right way. This met our marks.", "The HSE06 gap, against AlScN, AlBN, AlYN and ZnMgO films: 12% off on 13 values (mark 10%); the changes are 39% off; 7 of 8 go the right way. This missed our marks.", "The dopant's share past which rock salt is lower than wurtzite, against where it first appears in films: 33% off on 4 values (mark 25%). This missed our marks. It's 49% against 35 to 40% in AlScN, 37% against 58% in ZnMgO, and 19% against 30% in AlCrN.", "Other dopants weren't checked, nor the effects of vacancies or strain.", "VASP's r²SCAN+rVV10 differs by 1% on 7 energies (of 339 meV per formula unit on average).", "In undoped crystals, on 33 energies (of 350 meV per formula unit on average), the differences from the RPA are 3% for r²SCAN+rVV10, 5% for r²SCAN, 9% for PBEsol, 6% for LDA and 4% for HSE06.", "A doped cell's stress-free phases are searched twice, the second time harder. So a lower form may remain.", "Another quasi-random arrangement of the dopants changed 36 energies between phases by 5% on average, and 27 meV per formula unit at most."], "energy_over_the_wurtzite_phase_meV_per_formula_unit": {"layered hexagonal (held flat)": {"r²SCAN+rVV10": 172.7, "r²SCAN": 180.2, "PBEsol": 138.1, "LDA": 137.7, "HSE06": 167.2, "methods_agree_on_the_sign": "yes"}, "rock salt": {"r²SCAN+rVV10": 247.3, "r²SCAN": 283.7, "PBEsol": 163.9, "LDA": 152.6, "HSE06": 237.7, "methods_agree_on_the_sign": "yes"}, "zinc blende": {"r²SCAN+rVV10": 45.4, "r²SCAN": 45.2, "PBEsol": 43.7, "LDA": 45.2, "HSE06": 51.5, "methods_agree_on_the_sign": "yes"}}, "lowest_of_these": {"r²SCAN+rVV10": "wurtzite", "r²SCAN": "wurtzite", "PBEsol": "wurtzite", "LDA": "wurtzite", "HSE06": "wurtzite"}, "changes": {"from": "AlN, stress-free", "the layered hexagonal (held flat) phase's energy over the wurtzite phase's, in meV per formula unit": {"r²SCAN+rVV10": -44.7, "r²SCAN": -47.2, "PBEsol": -46.6, "LDA": -43.5, "HSE06": -48.7, "methods_agree_on_the_sign": "yes"}, "the rock salt phase's energy over the wurtzite phase's, in meV per formula unit": {"r²SCAN+rVV10": -53.6, "r²SCAN": -58.5, "PBEsol": -44.8, "LDA": -41.4, "HSE06": -52.7, "methods_agree_on_the_sign": "yes"}, "the zinc blende phase's energy over the wurtzite phase's, in meV per formula unit": {"r²SCAN+rVV10": -2.5, "r²SCAN": -3.1, "PBEsol": -0.8, "LDA": 0.1, "HSE06": -0.8, "methods_agree_on_the_sign": "too close to tell"}, "the wurtzite phase's gap, in eV": {"r²SCAN+rVV10": -2.3, "r²SCAN": -2.28, "PBEsol": -1.89, "LDA": -2.24, "HSE06": -2.25, "methods_agree_on_the_sign": "yes"}, "the wurtzite phase's last filled and first empty levels, in eV": {"HSE06": [0.76, -1.49]}}, "phases": {"wurtzite": {"search": "PET-MAD relaxed 51 starts, of which 51 kept this phase, and r²SCAN+rVV10 refined 2.", "r²SCAN+rVV10": {"a_A": 3.157, "c_A": 4.925, "c_over_a": 1.56, "mean_u": 0.3907, "least_and_most_buckling_of_a_column_A": [0.22, 0.7], "volume_per_cation_site_A3": 21.25, "by_element": {"Al": {"coordination": 4.0, "bond_A": 1.893, "bader_charge_e": 2.5}, "Zr": {"coordination": 4.1, "bond_A": 2.057, "bader_charge_e": 2.3}, "Be": {"coordination": 3.6, "bond_A": 1.816, "bader_charge_e": 1.73}, "N": {"coordination": 3.9, "bond_A": 1.899, "bader_charge_e": -2.38}}}, "r²SCAN": {"a_A": 3.16, "c_A": 4.937}, "PBEsol": {"a_A": 3.164, "c_A": 4.912}, "LDA": {"a_A": 3.141, "c_A": 4.871}, "gap_eV": {"r²SCAN+rVV10": 2.59, "r²SCAN": 2.62, "PBEsol": 2.22, "LDA": 2.18, "HSE06": 3.38}}, "layered hexagonal (held flat)": {"r²SCAN+rVV10": {"a_A": 3.308, "c_A": 4.294, "c_over_a": 1.298, "mean_u": 0.5, "least_and_most_buckling_of_a_column_A": [0.0, 0.0], "volume_per_cation_site_A3": 20.34, "by_element": {"Al": {"coordination": 4.3, "bond_A": 1.936, "bader_charge_e": 2.52}, "Zr": {"coordination": 4.6, "bond_A": 2.078, "bader_charge_e": 2.3}, "Be": {"coordination": 3.5, "bond_A": 1.846, "bader_charge_e": 1.74}, "N": {"coordination": 4.2, "bond_A": 1.941, "bader_charge_e": -2.39}}}, "r²SCAN": {"a_A": 3.311, "c_A": 4.305}, "PBEsol": {"a_A": 3.318, "c_A": 4.277}, "LDA": {"a_A": 3.295, "c_A": 4.236}, "gap_eV": {"r²SCAN+rVV10": 1.46, "r²SCAN": 1.48, "PBEsol": 1.16, "LDA": 1.08, "HSE06": 2.21}, "last_filled_and_first_empty_levels'_shifts_from_the_wurtzite_phase_eV": {"HSE06": [1.22, 0.06]}}, "rock salt": {"search": "PET-MAD relaxed 59 starts, of which 59 kept this phase, and r²SCAN+rVV10 refined 5.", "r²SCAN+rVV10": {"a_A": 4.133, "volume_per_cation_site_A3": 17.65, "by_element": {"Al": {"coordination": 5.8, "bond_A": 2.032, "bader_charge_e": 2.54}, "Zr": {"coordination": 5.7, "bond_A": 2.148, "bader_charge_e": 2.38}, "Be": {"coordination": 3.0, "bond_A": 1.734, "bader_charge_e": 1.74}, "N": {"coordination": 5.1, "bond_A": 2.007, "bader_charge_e": -2.42}}}, "r²SCAN": {"a_A": 4.14}, "PBEsol": {"a_A": 4.134}, "LDA": {"a_A": 4.101}, "gap_eV": {"r²SCAN+rVV10": 2.32, "r²SCAN": 2.36, "PBEsol": 1.83, "LDA": 1.8, "HSE06": 3.04}, "last_filled_and_first_empty_levels'_shifts_from_the_wurtzite_phase_eV": {"HSE06": [0.21, -0.13]}}, "zinc blende": {"search": "PET-MAD relaxed 51 starts, of which 51 kept this phase, and r²SCAN+rVV10 refined 2.", "r²SCAN+rVV10": {"a_A": 4.403, "volume_per_cation_site_A3": 21.33, "by_element": {"Al": {"coordination": 4.0, "bond_A": 1.895, "bader_charge_e": 2.49}, "Zr": {"coordination": 4.0, "bond_A": 2.048, "bader_charge_e": 2.26}, "Be": {"coordination": 3.8, "bond_A": 1.831, "bader_charge_e": 1.73}, "N": {"coordination": 3.9, "bond_A": 1.902, "bader_charge_e": -2.36}}}, "r²SCAN": {"a_A": 4.409}, "PBEsol": {"a_A": 4.407}, "LDA": {"a_A": 4.373}, "gap_eV": {"r²SCAN+rVV10": 2.85, "r²SCAN": 2.88, "PBEsol": 2.39, "LDA": 2.38, "HSE06": 3.55}, "last_filled_and_first_empty_levels'_shifts_from_the_wurtzite_phase_eV": {"HSE06": [-0.4, -0.23]}}}, "r²SCAN+rVV10_structure_of_the_wurtzite_phase": {"cell_A": [[9.47, 0.0, 0.0], [0.0, 10.935, 0.0], [0.0, 0.0, 9.851]], "fractional_positions": {"Al": "0.9981 0.0045 0.9991; 0.1649 0.2430 0.9981; 0.0040 0.1605 0.2534; 0.1673 0.4070 0.2499; 0.0000 0.9987 0.5014; 0.1696 0.2390 0.5070; 0.0049 0.1668 0.7502; 0.1698 0.4114 0.7554; 0.0019 0.4972 0.9958; 0.0041 0.6734 0.2575; 0.1693 0.9275 0.2560; 0.9988 0.4982 0.5079; 0.1673 0.7610 0.5138; 0.9940 0.6631 0.7450; 0.1746 0.9341 0.7435; 0.3324 0.1620 0.2535; 0.4985 0.3997 0.2515; 0.4992 0.2390 0.5184; 0.3359 0.4937 0.9920; 0.5054 0.7677 0.9888; 0.4960 0.9336 0.2505; 0.4948 0.7649 0.5138; 0.4927 0.9284 0.7552; 0.8341 0.2382 0.9957; 0.6638 0.1569 0.2520; 0.6642 0.9973 0.4997; 0.8338 0.2445 0.5057; 0.6718 0.1597 0.7470; 0.8311 0.4129 0.7561; 0.6613 0.5025 0.9860; 0.8321 0.7552 0.9945; 0.8348 0.9241 0.2468; 0.6679 0.4960 0.5176; 0.8341 0.7543 0.5081; 0.6593 0.6681 0.7527; 0.8312 0.9196 0.7558", "Zr": "0.1652 0.7589 0.9655; 0.4976 0.2367 0.9682; 0.3300 0.6691 0.2271; 0.3367 0.4977 0.5083; 0.8346 0.4113 0.2403; 0.6672 0.6732 0.2492", "Be": "0.3339 0.0051 0.0017; 0.3370 0.0073 0.5102; 0.3240 0.1586 0.7519; 0.5061 0.4141 0.7592; 0.3390 0.6681 0.7393; 0.6655 0.9964 0.0037", "N": "0.0018 0.0012 0.1927; 0.1637 0.2462 0.1925; 0.9989 0.1651 0.4442; 0.1550 0.4089 0.4422; 0.9972 0.0013 0.6925; 0.1706 0.2488 0.6958; 0.9996 0.1680 0.9414; 0.1664 0.4137 0.9468; 0.0151 0.5093 0.1910; 0.1525 0.7635 0.1878; 0.0021 0.6669 0.4514; 0.1674 0.9202 0.4482; 0.9994 0.4958 0.6981; 0.1703 0.7504 0.7131; 0.9826 0.6569 0.9362; 0.1699 0.9379 0.9368; 0.3296 0.0032 0.1865; 0.5017 0.2410 0.1911; 0.3356 0.1660 0.4446; 0.5160 0.4060 0.4437; 0.3357 0.0105 0.6840; 0.5030 0.2522 0.7127; 0.3153 0.1543 0.9341; 0.5001 0.4237 0.9348; 0.3350 0.4807 0.1962; 0.5030 0.7713 0.1856; 0.3321 0.6794 0.4450; 0.4965 0.9221 0.4428; 0.3333 0.5080 0.7111; 0.4906 0.7513 0.7043; 0.3477 0.6629 0.9776; 0.4987 0.9304 0.9455; 0.6681 0.9981 0.1896; 0.8339 0.2333 0.1906; 0.6682 0.1649 0.4463; 0.8327 0.4166 0.4508; 0.6674 0.9964 0.6892; 0.8362 0.2496 0.6956; 0.6842 0.1471 0.9376; 0.8317 0.4116 0.9556; 0.6499 0.4947 0.1829; 0.8471 0.7558 0.1899; 0.6630 0.6659 0.4592; 0.8331 0.9148 0.4405; 0.6649 0.4984 0.7066; 0.8300 0.7506 0.6969; 0.6664 0.6712 0.9496; 0.8351 0.9171 0.9463"}}, "run_times": ["one phase's search with PET-MAD, and its r²SCAN+rVV10 relaxations in our DFT code, 6 runs (96 atoms): 130 to 264 s each on 8 vCPUs (AMD EPYC 9755, Intel Xeon).", "one route's r²SCAN+rVV10 relaxations and elastic bands in our DFT code, with starts and steps from PET-MAD (96 atoms): 665 s on 8 vCPUs (AMD EPYC 9755).", "r²SCAN+rVV10 single points in our DFT code, with a search for lower electronic states and Bader charges (96 atoms): 656 s on 8 vCPUs (AMD EPYC 9755).", "the phases, bands and saddle relaxed again in r²SCAN, in our DFT code, with steps from PET-MAD (96 atoms): 632 s on 8 vCPUs (AMD EPYC 9755).", "r²SCAN single points in our DFT code, with a search for lower electronic states (96 atoms): 309 s on 8 vCPUs (AMD EPYC 9755).", "the phases, bands and saddle relaxed again in PBEsol, in our DFT code, with steps from PET-MAD (96 atoms): 474 s on 8 vCPUs (AMD EPYC 9755).", "PBEsol single points in our DFT code, with a search for lower electronic states (96 atoms): 53 s on 8 vCPUs (AMD EPYC 9755).", "the phases, bands and saddle relaxed again in LDA, in our DFT code, with steps from PET-MAD (96 atoms): 549 s on 8 vCPUs (Intel Xeon 6975P-C).", "LDA single points in our DFT code, with a search for lower electronic states (96 atoms): 57 s on 8 vCPUs (AMD EPYC 9755).", "HSE06 single points in our DFT code, with a search for lower electronic states (96 atoms): 33 s on one H100."]}